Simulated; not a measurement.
{"material": "amorphous La₁O₁.₀₉N₀.₂₇ on 4H-SiC", "family": "amorphous insulators on GaN and silicon carbide", "design": {"channel": "4H-SiC", "host": "La", "guest": null, "share": 0.5, "nitrogen": 0.2}, "what": "one cell of amorphous La₁O₁.₀₉N₀.₂₇", "formula": "La39N11O42", "method": "Quenched from the melt with the learned potential PET-MAD, which also gave the vibrations, and relaxed with its cell in r²SCAN (our DFT code). The gap with vibrations is from one snapshot, so its difference from the gap at rest is noisy. A gap is at Γ. It passes over one filled level for every 20 anions, and up to as many empty ones that are spread over fewer than ten atoms. The optical permittivity is from r²SCAN in VASP.", "check_against_measurements": {"summary": "Barriers for holes were compared with 18 photoemission values from three groups, mostly of simple oxides on GaN. A change of insulator within one group's values was 0.63 eV off, against 1.03 eV for predicting no change, but among the metal oxides alone it was hardly better than predicting no change. Barriers for electrons failed the same check (1.6 eV off, no better than no change), and oxynitrides, the interface's own dipole and the other properties are unchecked.", "properties": {"barrier for holes": {"bar": "missed, with an error in a change of 0.63 eV, where 0.5 was allowed and predicting no change gives 1.03", "least_change_taken_as_resolved": "0.65 eV"}}, "failed": {"barrier for electrons": "an error in a change of 1.63 eV, against a bar of 0.50 and 1.60 for predicting no change"}}, "known_limit": "Against 12 measured cases on GaN and SiC, ten of this method's conduction edges were within about 0.8 eV, as often high as low. MgO's was about 3 eV too low, and that of an oxide of Al and Ti 1.5 eV too high. So a change in the barrier for electrons between insulators was no better than predicting none.", "caveats": ["By our own rule, a cell is partly crystallised if its cations' strongest Bragg peak is over half a perfect crystal's. Glassy ones have 0.15 to 0.4 of it, and some lie between.", "The hybrid's gaps of these glasses can miss those of real films by about 2 eV either way. Silica's is 9.9 eV against a measured 8.9 (Afanas'ev and Stesmans, 2000), and MgO's barriers on GaN are 2.3 eV for holes and 0.1 for electrons, against a measured 1.2 and 2.8 (Supardan and colleagues, 2019)."], "quench_ps": 13.8, "partly_crystallised": false, "density_g_cm3": 6.149, "optical_permittivity_zz": 4.994, "gap_ev": {"r2scan": 2.394, "hse06": 3.141, "dielectric_dependent_pbe0": 3.507, "dielectric_dependent_pbe0_with_vibrations": 3.427}, "cations": {"La": {"anions_around": 5.974, "median_bond_angstrom": 2.468}}, "largest_force_left_ev_angstrom": 0.021, "structure_from_learned_potential": {"lattice_angstrom": [[11.85, 0.0, 0.0], [0.0, 11.85, 0.0], [0.0, 0.0, 11.85]], "sites_fractional": [["O", 0.9644, 0.8818, 0.9836], ["La", 0.3528, 0.611, 0.0984], ["La", 0.676, 0.119, 0.1062], ["La", 0.4142, 0.7524, 0.5412], ["O", 0.0747, 0.8567, 0.2329], ["La", 0.4784, 0.901, 0.0592], ["La", 0.5099, 0.5139, 0.3999], ["La", 0.2128, 0.4765, 0.3425], ["N", 0.5873, 0.121, 0.2862], ["O", 0.9298, 0.8611, 0.5721], ["O", 0.824, 0.6329, 0.4487], ["N", 0.4708, 0.4063, 0.7283], ["O", 0.6156, 0.5935, 0.8946], ["La", 0.5252, 0.7213, 0.7846], ["La", 0.9714, 0.0798, 0.9121], ["O", 0.0223, 0.0806, 0.3114], ["O", 0.0001, 0.4072, 0.0889], ["O", 0.2956, 0.2397, 0.7847], ["N", 0.4403, 0.8777, 0.8642], ["La", 0.6502, 0.7581, 0.2569], ["La", 0.1585, 0.6259, 0.605], ["O", 0.187, 0.797, 0.4837], ["O", 0.0366, 0.4671, 0.6583], ["La", 0.0667, 0.7119, 0.0761], ["O", 0.3859, 0.4395, 0.984], ["N", 0.2808, 0.8594, 0.0771], ["O", 0.5551, 0.0716, 0.9543], ["La", 0.6084, 0.9847, 0.7768], ["O", 0.7427, 0.3689, 0.5857], ["O", 0.5012, 0.323, 0.433], ["La", 0.9341, 0.4428, 0.9087], ["O", 0.0578, 0.5699, 0.4342], ["O", 0.1452, 0.9943, 0.8097], ["O", 0.7487, 0.1209, 0.5332], ["O", 0.9309, 0.6488, 0.9003], ["La", 0.3018, 0.0824, 0.8889], ["La", 0.7666, 0.7034, 0.9874], ["O", 0.3447, 0.1859, 0.0477], ["O", 0.2219, 0.6283, 0.9559], ["O", 0.8077, 0.8764, 0.3628], ["La", 0.1591, 0.9477, 0.6154], ["La", 0.5897, 0.4828, 0.072], ["N", 0.1969, 0.6316, 0.216], ["O", 0.1042, 0.7727, 0.7191], ["La", 0.9798, 0.7447, 0.3831], ["La", 0.4314, 0.2436, 0.2223], ["La", 0.4802, 0.0063, 0.4112], ["O", 0.2291, 0.3196, 0.5315], ["O", 0.8776, 0.1139, 0.0887], ["La", 0.2471, 0.7982, 0.8648], ["La", 0.1106, 0.2875, 0.6993], ["La", 0.8494, 0.5155, 0.2216], ["O", 0.6957, 0.3422, 0.8424], ["La", 0.3084, 0.488, 0.8134], ["La", 0.5131, 0.2701, 0.8994], ["La", 0.7698, 0.2125, 0.714], ["O", 0.943, 0.2532, 0.8058], ["N", 0.8654, 0.3413, 0.3424], ["La", 0.6899, 0.2556, 0.4065], ["O", 0.3321, 0.5871, 0.4591], ["La", 0.9265, 0.824, 0.7819], ["La", 0.9756, 0.2448, 0.2086], ["La", 0.9008, 0.0302, 0.4698], ["La", 0.9032, 0.4611, 0.5092], ["La", 0.6403, 0.4839, 0.7168], ["La", 0.7264, 0.7779, 0.5516], ["La", 0.2674, 0.8002, 0.2968], ["O", 0.1245, 0.1534, 0.0109], ["N", 0.3207, 0.0545, 0.2942], ["O", 0.3199, 0.0577, 0.5511], ["La", 0.8891, 0.9238, 0.1735], ["O", 0.6978, 0.8895, 0.1082], ["N", 0.3341, 0.6729, 0.722], ["La", 0.2013, 0.3342, 0.0418], ["N", 0.5803, 0.2912, 0.0923], ["N", 0.8822, 0.7063, 0.1755], ["O", 0.5357, 0.7094, 0.0964], ["O", 0.578, 0.6356, 0.5712], ["La", 0.1925, 0.1603, 0.4156], ["O", 0.7825, 0.5125, 0.042], ["O", 0.1784, 0.2912, 0.2506], ["O", 0.6505, 0.5509, 0.2586], ["O", 0.5587, 0.16, 0.7233], ["La", 0.4138, 0.2576, 0.611], ["O", 0.1301, 0.3982, 0.8727], ["O", 0.3997, 0.4632, 0.2401], ["La", 0.1869, 0.0222, 0.1552], ["O", 0.0578, 0.1107, 0.5699], ["O", 0.7351, 0.7731, 0.7554], ["N", 0.4764, 0.8109, 0.351], ["O", 0.5603, 0.8796, 0.6052], ["O", 0.8128, 0.0228, 0.7956]]}, "structure_after_r2scan": {"lattice_angstrom": [[11.687, -0.099, 0.069], [-0.099, 12.134, -0.131], [0.069, -0.131, 11.892]], "sites_fractional": [["O", 0.9558, 0.8831, 0.983], ["La", 0.3539, 0.6073, 0.0933], ["La", 0.673, 0.1239, 0.1022], ["La", 0.4181, 0.7528, 0.5369], ["O", 0.0727, 0.861, 0.236], ["La", 0.4792, 0.8989, 0.0588], ["La", 0.5083, 0.5073, 0.4021], ["La", 0.208, 0.4829, 0.3299], ["N", 0.5907, 0.1238, 0.2828], ["O", 0.9372, 0.8675, 0.5717], ["O", 0.8287, 0.6355, 0.4548], ["N", 0.4703, 0.4052, 0.7281], ["O", 0.6122, 0.5937, 0.8979], ["La", 0.529, 0.7156, 0.7816], ["La", 0.9653, 0.0791, 0.9126], ["O", 0.0176, 0.0848, 0.3161], ["O", 0.0007, 0.4023, 0.0917], ["O", 0.295, 0.2307, 0.7879], ["N", 0.4471, 0.8662, 0.8658], ["La", 0.6466, 0.7563, 0.259], ["La", 0.1634, 0.6242, 0.6006], ["O", 0.1913, 0.7982, 0.4791], ["O", 0.0456, 0.4632, 0.6538], ["La", 0.0682, 0.7193, 0.0743], ["O", 0.3814, 0.4364, 0.98], ["N", 0.2758, 0.8682, 0.0733], ["O", 0.5492, 0.0706, 0.9553], ["La", 0.6066, 0.9849, 0.7774], ["O", 0.742, 0.3686, 0.5868], ["O", 0.5, 0.3205, 0.4302], ["La", 0.9359, 0.4415, 0.9127], ["O", 0.0577, 0.5723, 0.4297], ["O", 0.1387, 0.9892, 0.8076], ["O", 0.7454, 0.126, 0.5311], ["O", 0.9339, 0.6495, 0.9016], ["La", 0.2965, 0.0792, 0.8921], ["La", 0.7681, 0.7, 0.9909], ["O", 0.3477, 0.1897, 0.0453], ["O", 0.2267, 0.6315, 0.9511], ["O", 0.8056, 0.8736, 0.3669], ["La", 0.1542, 0.9464, 0.6119], ["La", 0.593, 0.4794, 0.0728], ["N", 0.1953, 0.6339, 0.2094], ["O", 0.1044, 0.7691, 0.714], ["La", 0.983, 0.7472, 0.3834], ["La", 0.4317, 0.2456, 0.2238], ["La", 0.4796, 0.0107, 0.4063], ["O", 0.2357, 0.3091, 0.5442], ["O", 0.8779, 0.1113, 0.0943], ["La", 0.2495, 0.7958, 0.8598], ["La", 0.1113, 0.2831, 0.7025], ["La", 0.8537, 0.519, 0.2229], ["O", 0.6964, 0.3491, 0.8425], ["La", 0.3059, 0.4903, 0.8103], ["La", 0.5084, 0.2713, 0.9003], ["La", 0.7678, 0.2156, 0.7142], ["O", 0.9403, 0.2514, 0.8114], ["N", 0.8693, 0.3494, 0.3446], ["La", 0.6923, 0.2571, 0.4072], ["O", 0.3303, 0.5835, 0.4555], ["La", 0.9309, 0.8209, 0.7853], ["La", 0.9763, 0.2462, 0.2132], ["La", 0.8975, 0.0294, 0.4722], ["La", 0.9049, 0.4662, 0.5112], ["La", 0.6416, 0.4822, 0.7192], ["La", 0.7304, 0.7776, 0.5521], ["La", 0.2704, 0.8036, 0.2902], ["O", 0.1261, 0.1491, 0.0066], ["N", 0.3196, 0.0578, 0.2937], ["O", 0.3184, 0.0589, 0.5491], ["La", 0.8837, 0.9249, 0.1752], ["O", 0.6951, 0.8865, 0.1139], ["N", 0.3344, 0.6713, 0.7194], ["La", 0.2035, 0.3291, 0.0398], ["N", 0.5826, 0.2938, 0.0932], ["N", 0.882, 0.7074, 0.1761], ["O", 0.5289, 0.7106, 0.103], ["O", 0.5778, 0.637, 0.5602], ["La", 0.1924, 0.1629, 0.4201], ["O", 0.7872, 0.5128, 0.0429], ["O", 0.1795, 0.2898, 0.252], ["O", 0.6509, 0.5512, 0.2586], ["O", 0.5591, 0.1598, 0.7295], ["La", 0.417, 0.2524, 0.6138], ["O", 0.1318, 0.3973, 0.8751], ["O", 0.3971, 0.4613, 0.237], ["La", 0.1835, 0.0247, 0.1589], ["O", 0.0567, 0.1109, 0.5708], ["O", 0.7396, 0.7703, 0.7545], ["N", 0.4728, 0.8183, 0.3512], ["O", 0.5626, 0.875, 0.6093], ["O", 0.8069, 0.0294, 0.7948]]}, "run_times": ["r²SCAN and HSE06 on the channel's crystal in our DFT code (8 atoms): 8 s on 16 vCPUs (Intel Xeon).", "melt, quench and vibrations of the glass with PET-MAD, 6 runs (92 atoms): 1,346 to 2,414 s each on 4 vCPUs (AMD EPYC).", "r²SCAN relaxation of the glass in our DFT code, 6 runs (92 atoms): 142 to 926 s each on 16 vCPUs (AMD EPYC, Intel Xeon).", "levels of the glass in our DFT code, once with HSE06 and twice with dielectric-dependent PBE0, 6 runs (92 atoms): 283 to 610 s each on 16 vCPUs (AMD EPYC, Intel Xeon).", "melt and quench of the insulator on the channel with PET-MAD, 10 runs (264 atoms): 1,027 to 1,614 s each on 16 vCPUs (AMD EPYC).", "r²SCAN relaxation of the stack in our DFT code, 10 runs (360 atoms): 288 to 1,242 s each on 16 vCPUs (AMD EPYC, Intel Xeon)."]}